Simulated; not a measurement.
{"formula": "PdGeSbO6", "space_group": "C2/c", "property": "relaxed structure and formation energy", "method": {"name": "r²SCAN", "program": "dft", "known_error": "On oxides and halides in our tests, it missed measured formation enthalpies by 0.07 eV per atom and volumes by 1% on average. Its competing phases and elements may have used any of our builds. Put on one zero, their energies agreed within 0.13 meV per atom in nine of ten, but about one magnetic run in fifty ended in another state."}, "notes": ["A learned potential took the relaxation's first steps, and DFT finished it. No distortion of lower symmetry was looked for, except any that an order of spins or orbitals brings, so the crystal may be unstable against one.", "The values with spin–orbit coupling rest on a further run, with no atom moved and the spins started along c. All the others leave it out.", "The hull is built from a list of measured and predicted phases of these elements, in the same method. Most of those were relaxed by a learned potential and then loosely by DFT, which in a few left the potential's cell as it was.", "In our tests the cohesive energies of 22 transition metals missed by 0.4 eV per atom on average, and a compound carries its elements' errors in proportion.", "A label such as O1 counts that element's sites, in the structure's order.", "Our list of phases has no other structure of this formula, so none was compared.", "r²SCAN can choose the wrong magnetic order, or give one to a crystal that really has none."], "caution": "Some of these results are doubtful; see the notes after them.", "structure": {"cell": {"a": 5.018, "b": 8.853, "c": 8.819, "beta": 91.29}, "sites": [["Pd", "4a", 0, 0, 0], ["Ge", "4e", 0, 0.3466, 0.25], ["Sb", "4e", 0, 0.6796, 0.25], ["O", "8f", 0.15, 0.4948, 0.8675], ["O", "8f", 0.1734, 0.1969, 0.3642], ["O", "8f", 0.1867, 0.1601, 0.8713]], "relaxed_in": "r²SCAN", "before_relaxation": {"source": "a calculated one from the Alexandria database", "space_group": "P-31c", "cell": {"a": 5.135, "c": 8.905}, "sites": [["Pd", "2b", 0, 0, 0], ["Ge", "2c", "1/3", "2/3", 0.25], ["Sb", "2d", "2/3", "1/3", 0.25], ["O", "12i", 0.0128, 0.361, 0.1318]]}}, "values": {"formation_energy_eV_per_atom": -1.23, "energy_above_hull_meV_per_atom": 78, "cohesive_energy_eV_per_atom": 4.29, "band_gap_eV": 0.37, "gap_is_direct": false, "least_direct_gap_eV": 0.46, "density_g_per_cm3": 6.73, "volume_Å3_per_atom": 10.88, "magnetic_order": "ferromagnetic", "kind_of_order_is_decided_in_this_method": false, "net_moment_μB_per_formula_unit": 1.0, "formation_energy_with_spin_orbit_eV_per_atom": -1.227, "band_gap_with_spin_orbit_eV": 0.37, "dimensions_of_bonding": 3, "is_polar": false, "nearest_neighbours_Å": {"Ge–O": 1.87, "Sb–O": 1.95, "Pd–O": 2.06}, "neighbours": {"Pd": "6 O (2 at 2.06, 2 at 2.09 and 2 at 2.30 Å)", "Ge": "6 O (2 at 1.87, 2 at 1.89 and 2 at 1.92 Å) [GeO₆ octahedron, angles 84 to 93°]", "Sb": "6 O (2 at 1.95 and 4 at 2.00 Å) [SbO₆ octahedron, angles 79 to 96°]", "O1": "1 Ge at 1.89 Å, 1 Sb at 2.00 Å and 1 Pd at 2.09 Å", "O2": "1 Ge at 1.87 Å, 1 Sb at 1.95 Å (Ge–O–Sb 99°) and 1 Pd at 2.30 Å", "O3": "1 Ge at 1.92 Å, 1 Sb at 2.00 Å and 1 Pd at 2.06 Å"}, "shortest_distances_of_other_pairs_Å": {"Ge–Sb": 2.91, "Pd–Ge": 3.57, "Pd–Sb": 3.59}, "lowest_mixture_of_other_formulas": [{"formula": "PdSbO4", "space_group": "I4_1md", "share_of_atoms": 0.667, "formation_energy_eV_per_atom": -1.052, "structure_is_from": "OQMD"}, {"formula": "GeO2", "space_group": "P4_2/mnm", "share_of_atoms": 0.333, "formation_energy_eV_per_atom": -1.818, "structure_is_from": "the Materials Project"}], "energy_above_that_mixture_meV_per_atom": 78}, "notes_on_the_results": {"notes": ["The crystal's relaxation began in space group P-31c with 18 atoms in the primitive cell, and didn't keep that symmetry.", "Through its 6 O, Pd shares corners with 6 Ge and 6 Sb. Through its 6 O, Ge shares edges with 3 Sb, and corners with 6 Pd. Through its 6 O, Sb shares edges with 3 Ge, and corners with 6 Pd.", "The formation energy is relative to fcc Pd (ferromagnetic in r²SCAN, unlike the real metal; the moments lower that metal by about 10 meV per Pd atom), diamond Ge, rhombohedral Sb and O₂ molecules.", "The magnetic order is undecided, since the lowest states are too close to rank with confidence.", "The gap depends on the order: in r²SCAN and on the same k-points, another state, with opposed spins and no net moment, has a gap that is 0.30 eV wider.", "The band gap is indirect, from the zone-boundary point k = (0, 1, 0) to a point near k = (0.36, 0, 0.3). Both edges of the gap belong to the majority spin. The least direct gap within one spin lies at the zone-boundary point k = (0, 1, 0). Here k is in the reciprocal axes of the conventional cell.", "Without a U, the gap in r²SCAN of a compound with moments on an open d shell can be several times too narrow."]}, "run_times": {"relaxation_and_ground_state": ["The learned potential PET-MAD, first guess at the structure, which DFT may not use (18 atoms): 15 s on 4 vCPUs (AMD EPYC).", "r²SCAN single point, 3 runs (18 atoms): from 9 s (48 k-points, spin-polarised) to 14 s (144 k-points, spin-polarised, light settings) on 4 vCPUs (AMD EPYC), summing to 34 s.", "r²SCAN single point, 17 runs (spin-polarised): from 8 s (18 atoms, 192 k-points, light settings) to 2.8 min (72 atoms, 192 k-points) on 16 vCPUs (AMD EPYC), summing to 9.3 min.", "r²SCAN relaxation, 6 runs (spin-polarised): from 20 s (18 atoms, 320 k-points, 5 steps) to 2.7 min (72 atoms, 60 k-points, 11 steps) on 16 vCPUs (AMD EPYC), summing to 11 min.", "r²SCAN single point with band energies, 3 runs (18 atoms, spin-polarised): from 10 s (60 k-points, bands at 19 k-points) to 37 s (180 k-points, bands at 189 k-points) on 16 vCPUs (AMD EPYC), summing to 62 s.", "r²SCAN+SOC single point with band energies (18 atoms, 60 k-points, bands at 19 k-points): 25 s on 16 vCPUs (AMD EPYC).", "Together these used 5.8 vCPU-hours."]}}